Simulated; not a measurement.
{"formula": "LiH", "space_group": "Fm-3m", "property": "the electronic permittivity and Born charges in a chosen functional, on the same structure", "method": {"name": "the electrons' response, starting from the crystal as relaxed in r²SCAN", "program": "our DFT code", "settings": {"functional": "hse06"}, "run_in": "HSE06", "as_run": ["Our DFT code calculated the response to a field by perturbation theory in HSE06, on the structure from r²SCAN."], "by_quantity": ["birefringence: HSE06, on the structure from r²SCAN, of the electrons alone, at long wavelengths; in size", "electronic permittivity: HSE06, on the structure from r²SCAN", "refractive index: HSE06, on the structure from r²SCAN, of the electrons alone, at long wavelengths"], "in_general": "Perturbation theory in the chosen functional, with no U, gives the electrons' response to a uniform field, with local fields and exchange and correlation. The structure and magnetic order stay the ground state's, so a difference between functionals is the electrons' alone. Against about 20 crystals' measurements, the mean permittivity in PBEsol was typically 10% high, in r²SCAN 4% high and in HSE06 2% off, more at narrow gaps. Our DFT code, or in a repeat VASP, gives the permittivity and the Born charges, and our own scripts impose the crystal's symmetry and the charges' sum rule, and take square roots for the indices."}, "notes": ["Our DFT code calculated the response to a field by perturbation theory in HSE06, on the structure from r²SCAN."], "structure": {"cell": {"a": 4.006}, "sites": [["Li", "4a", 0, 0, 0], ["H", "4b", 0.5, 0.5, 0.5]], "relaxed_in": "r²SCAN", "starting_structure": "a measured one, of the deuterated compound, from the Crystallography Open Database"}, "values": {"electronic_permittivity_in_HSE06": 3.97, "refractive_index_in_HSE06": 1.992, "birefringence_in_HSE06": 0}, "notes_on_the_results": {"notes": ["Electronic permittivity ε∞, with the ions held: 3.97. Well below the gap and above the vibrations, the mean gives a refractive index of 1.992.", "Born charges in e, as means over directions: Li +1.01, H −1.01."]}, "run_times": {"this_calculation": ["Our DFT code, HSE06 single point (2 atoms, 5×5×5 k-mesh): 2 s on 16 vCPUs (Intel Xeon).", "Our DFT code, HSE06 DFPT permittivity and Born charges with their ground state (2 atoms, 5×5×5 k-mesh, 10×10×10 k-mesh for the field's response in a reduced basis, 5×5×5 k-mesh for the exact exchange in that response): 17 s on 16 vCPUs (Intel Xeon).", "Together these used 5.1 vCPU-minutes."]}}